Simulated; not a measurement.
{"material": "amorphous Si₅₈C₄₂ at 2.481 g/cm³", "nominal_atomic_percent": {"C": 42.0, "Si": 58.0}, "how_its_cells_were_made": "Learned potentials (NEPs) cooled 6 melts of about 100 atoms (starting temperature 3400 to 3700 K) at 7.6 to 130 K/ps, at the stated density. Of several coolings of each, the amorphous one of lowest energy was annealed by the learned potential PET-MAD. The amorphous ones were 2 from NEP89 and 4 from the NEP fitted to PBEsol. VASP, in r²SCAN+rVV10 without spin, then relaxed each glass's atoms at 0 K. Springs hindered gas molecules from forming while it was hot. The density is an input. So fast a quench leaves far more dangling bonds than a real film has, and the composition may really crystallise or unmix.", "cells": 6, "density": {"method": "It's an input.", "g_per_cm3": 2.48}, "pressure": {"method": "The static pressure at that density, in r²SCAN+rVV10 by our DFT code.", "known_error": "It was within 1.5 GPa of VASP's in 19 films. It depends on the quench, and isn't a prediction of a deposited film's stress.", "gpa": -8.5}, "thermal_conductivity": {"method": "Calculated by the harmonic theory of Allen and Feldman, in r²SCAN+rVV10 without spin, by our plane-wave PAW DFT code. That relaxed each cell's atoms again at its volume, to 0.003 eV/Å, and found its force constants by perturbation theory, at 500 eV and the k-point (¼, ¼, ¼). They were interpolated to 4×4×4 wavevectors, with the long-ranged forces of the Born charges. Those forces are left out in cells 1, 3, 4 and 5, where the filled and empty levels at that k-point, which may be a defect's, lie within 0.5 eV, and the levels there are smeared by 0.05 eV. A mode's diffusivity sums its couplings to the others by the heat flux, and we gave that sum's delta function a Gaussian's standard deviation of 1.5 meV, which is four spacings of the lower half of the modes. The modes have Bose–Einstein statistics, and the structure is frozen at every temperature. Anharmonicity, the long free paths of sound waves, any electrons' heat and a film's interfaces are left out.", "known_error": "It failed its check, and can read far too low. For 17 films of silicon nitride, silicon and carbon at room temperature, it gave a median 0.7 of the measured value, and 0.4 to 1.0 for eight in ten. It told them apart no better than one constant does. Hydrogenated silicon came out at a third of the measured value, and a bulk diamond-like carbon at under a tenth. Three carbon films read 0.8 to 1.5 at room temperature, and 0.4 to 0.9 at 100 K.", "numerical_tests": "In tests on ten networks' cells, more k-points moved the value at 300 K by 1% or less, and the Born charges' forces by up to 3%. Twice the atoms raised silicon's by 11%. VASP's force constants, with our own sum, agreed within about 1% in one cell.", "cautions": ["Some of these results are doubtful; see the notes after them."], "at_300_k_w_per_m_k": 1.0, "its_standard_error_over_the_cells": 0.01, "by_cell_at_300_k_w_per_m_k": {"1": 0.983, "2": 1.01, "3": 0.984, "4": 1.03, "5": 0.952, "6": 1.04}, "thermal_diffusivity_at_300_k_mm2_per_s": 0.529, "by_temperature_w_per_m_k": {"100 K": 0.446, "150 K": 0.677, "200 K": 0.831, "250 K": 0.932, "300 K": 1.0, "400 K": 1.08, "500 K": 1.12, "600 K": 1.15}, "notes_on_the_results": {"cautions": ["In cells 5 and 6, halving or doubling the Gaussian changes the value at 300 K by 10%.", "In every cell, halving or doubling the Gaussian changes the value at 100 K by 17 to 22%."]}}, "minimum_thermal_conductivity": {"method": "Cahill and Pohl's formula, for comparison, with the speeds of sound from Voigt's averages of VASP's r²SCAN+rVV10 elastic constants. For those a learned potential proposed how the ions follow a strain.", "known_error": "For 17 films, the value at 300 K was a median 0.75 of the measured one, and 0.55 to 1.5 for eight in ten. It told them apart no better than one constant does.", "longitudinal_and_transverse_speeds_km_per_s": [9.1, 5.81], "at_300_k_w_per_m_k": 1.4, "at_high_temperature_w_per_m_k": 2.0}, "thermodynamics": {"method": "Our harmonic sums over the same r²SCAN+rVV10 modes of our DFT code, at constant volume.", "known_error": "They weren't checked against measurements. They leave out anharmonicity, expansion, the glass transition and the configurational entropy.", "heat_capacity_j_per_g_k": {"100 K": 0.198, "150 K": 0.377, "200 K": 0.534, "250 K": 0.662, "300 K": 0.762, "400 K": 0.898, "500 K": 0.979, "600 K": 1.03}, "vibrational_entropy_at_300_k_j_per_k_and_mole_of_atoms": 12.7, "zero_point_energy_mev_per_atom": 89.6}, "vibrations": {"method": "Our sums over the same harmonic r²SCAN+rVV10 modes and Allen–Feldman diffusivities of our DFT code, with the cells pooled. A participation ratio is 1 where all atoms share a mode's energy equally.", "known_error": "They weren't checked against measurements. In four cells of various glasses, VASP's wavenumbers agreed within about 5 cm⁻¹ (root mean square). So small a cell describes the lowest band poorly, and overstates a localised mode's participation ratio.", "columns": ["per cent of the modes", "their mean diffusivity in mm²/s", "per cent of the conductivity at 300 K", "their mean participation ratio at Γ", "per cent of the infrared intensity at Γ, by the Born charges of cells 2 and 6"], "by_wavenumber_per_cm": {"0 to 100": [1.1, 3.286, 10.1, 0.03, 0.4], "100 to 200": [8.5, 1.044, 24.6, 0.32, 1.2], "200 to 300": [16.7, 0.647, 27.7, 0.42, 1.8], "300 to 400": [16.8, 0.558, 21.7, 0.43, 2.2], "400 to 500": [13.3, 0.365, 9.8, 0.39, 3.5], "500 to 600": [11.1, 0.151, 2.9, 0.25, 13.4], "600 to 700": [11.8, 0.095, 1.5, 0.16, 30.3], "700 to 800": [10.9, 0.098, 1.2, 0.14, 28.9], "800 to 900": [6.9, 0.074, 0.5, 0.09, 14.4], "900 to 1000": [2.1, 0.019, 0.0, 0.03, 3.8], "1000 to 1100": [0.4, 0.0, 0.0, 0.02, 0.0], "1100 to 1200": [0.1, 0.001, 0.0, 0.04, 0.0], "1300 to 1400": [0.2, 0.0, 0.0, 0.02, 0.0], "1400 to 1500": [0.1, 0.0, 0.0, 0.02, 0.0]}}, "run_times": ["r²SCAN+rVV10 relaxation, perturbation theory and Allen–Feldman sums in our DFT code, 4 runs (100 atoms): 516 to 583 s each on 16 vCPUs (AMD EPYC).", "r²SCAN+rVV10 relaxation, perturbation theory with a field and Allen–Feldman sums in our DFT code, 2 runs (100 atoms): 673 to 701 s each on 16 vCPUs (AMD EPYC)."]}